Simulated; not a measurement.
{"formula": "TaSi2", "space_group": "P6_422", "property": "relaxed structure and ground state", "method": {"name": "vdW-DF3-opt2", "program": "VASP 6.6.1", "in_general": "The crystal is relaxed with density functional theory in VASP, a plane-wave PAW code, using vdW-DF3-opt2, a nonlocal van der Waals functional, with spin. DFT starts from a learned potential's guess (PET-MAD or PET-OMat) where that lies near the starting structure, and from the starting structure too where the guess goes far. A few collinear magnetic orders are tried wherever a moment survives, and the relaxation keeps the starting symmetry unless such an order lowers it. All this is at 0 K, for perfectly ordered crystals, without zero-point energy, spin–orbit coupling or a Hubbard U. VASP gives the energies, forces and stresses, and our own optimiser moves the atoms and the cell, with the stress corrected for the finite cutoff."}, "structure": {"cell": {"a": 4.792, "c": 6.583}, "sites": [["Ta", "3c", 0.5, 0, 0], ["Si", "6i", 0.1593, 0.3186, 0]], "relaxed_in": "vdW-DF3-opt2", "starting_structure": "a measured one from the Crystallography Open Database", "before_relaxation": {"space_group": "P6_422", "cell": {"a": 4.784, "c": 6.57}, "sites": [["Ta", "3c", 0.5, 0, 0], ["Si", "6i", 0.159, 0.318, 0]]}}, "values": {"volume_Å3_per_atom": 14.54, "density_g_per_cm3": 9.02, "formation_energy_eV_per_atom": -0.469, "band_gap_eV": 0.0, "magnetic_order": "none"}, "measured": ["Measured at an unlisted temperature: a = 4.784 Å and c = 6.570 Å (Materials Research Society Symposia Proceedings 646 N4.3.1, 2001; COD 1532207). The relaxed volume is 0.5% larger. In the measured cell, the relaxed fractional coordinates put every atom within 0.01 Å of its measured place."], "notes_on_the_results": {"notes": ["Relaxed TaSi₂: space group P6_422, 9 atoms in the primitive cell, 14.54 Å³ per atom, 9.02 g/cm³", "Neighbours: Ta has 10 Si (4 at 2.61, 4 at 2.74 and 2 at 2.83 Å) and 4 Ta at 3.25 Å. Si has 5 Si (2 at 2.56, 1 at 2.64 and 2 at 2.83 Å) and 5 Ta (2 at 2.61, 2 at 2.74 and 1 at 2.83 Å).", "Formation energy: −0.469 eV per atom, from bcc Ta (space group Im-3m) and Si (space group Fd-3m).", "Magnetism: no moments. No lower state came from starting with parallel spins.", "Band gap (vdW-DF3-opt2): none, so it is a metal. The density of states at the Fermi level, averaged over about 0.1 eV, is 0.36 per eV per atom."]}, "run_times": {"this_calculation": ["VASP, vdW-DF3-opt2 single point, 4 runs (9 atoms): from 16 s (245 k-points, light settings) to 44 s (245 k-points, spin-polarised, light settings) on 16 vCPUs (AMD EPYC), summing to 2.0 min.", "The learned potential PET-OMat, finite-difference Hessian to precondition DFT's relaxation, 2 runs (9 atoms): 12 s each on 4 vCPUs (AMD EPYC).", "VASP, vdW-DF3-opt2 relaxation, 2 runs (9 atoms): 65 s (245 k-points, 4 steps) and 79 s (486 k-points, 3 steps) on 16 vCPUs (AMD EPYC).", "VASP, vdW-DF3-opt2 single point with band energies (9 atoms, 384 k-points, bands at 100 k-points): 53 s on 16 vCPUs (AMD EPYC).", "Together these used 87 vCPU-minutes."]}}